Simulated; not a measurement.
{"formula": "TiNi14Cu", "space_group": "P4/mmm", "property": "magnetic ground state among collinear orders", "method": {"name": "r²SCAN", "program": "dft", "known_error": "On metals of V to Ni other than oxides and halides in our tests, it told rightly whether a magnet has a net moment or is an antiferromagnet in 82 of 96, made strong magnets' net moments 14% too large on average, and gave moments to 13 of 22 that have no magnetic order. Its competing phases and elements may have used any of our builds. Put on one zero, their energies agreed within 0.13 meV per atom in nine of ten, but about one magnetic run in fifty ended in another state."}, "notes": ["The moments are spins alone, and a site's is that within a sphere whose radius is about 0.4 of its atom's shortest bond.", "A label such as Ni1 counts that element's sites, in the structure's order.", "Moments that are too large can reverse the polarisation's sign, as they do in iron.", "In our tests r²SCAN made most magnetic metals' net moments too large, a few by over half. A weak moment can be several times too large, and even a large one may not be real."], "caution": "Some of these results are doubtful; see the notes after them.", "structure": {"cell": {"a": 4.963, "c": 7.023}, "sites": [["Ti", "1a", 0, 0, 0], ["Ni", "1b", 0, 0, 0.5], ["Ni", "1d", 0.5, 0.5, 0.5], ["Ni", "2e", 0, 0.5, 0.5], ["Ni", "2f", 0, 0.5, 0], ["Ni", "8r", 0.2515, 0.2515, 0.2549], ["Cu", "1c", 0.5, 0.5, 0]], "relaxed_in": "r²SCAN", "starting_structure": "a calculated one from the Alexandria database"}, "values": {"magnetic_order": "ferromagnetic", "kind_of_order_is_decided_in_this_method": true, "net_moment_μB_per_formula_unit": 7.97, "magnetisation_T": 0.54, "site_moments_μB": {"Ti": -0.26, "Ni1": 0.95, "Ni2": 0.79, "Ni3": 0.74, "Ni4": 0.43, "Ni5": 0.63}, "spin_polarisation_at_fermi_level_percent": -72, "list_of_orders": [{"order": "parallel spins", "energy_meV_per_magnetic_atom": 0}, {"order": "no moments", "energy_meV_per_magnetic_atom": 72}]}, "ground_state": {"method": "r²SCAN", "program": "dft", "energy_above_hull_meV_per_atom": 51}, "notes_on_the_results": {"notes": ["By their coarse meshes of k-points, the list's energies can be several meV off.", "The polarisation is averaged over about 0.1 eV, and is negative since it favours the minority spin.", "The opposed moments on Ti are too small to count in the order's name, and over 0.5 μB they would make it ferrimagnetic.", "This is the lowest state found from 12 collinear starts. The list's distances and energies, per magnetic atom, are from rougher runs with fewer k-points, on the structure relaxed from parallel spins. With the two compared states relaxed and with the full k-points, the best other state lies 70 meV per magnetic atom higher. The atoms that count as magnetic here are 6/7 of the Ni."]}}